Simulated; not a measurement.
{"material": "amorphous La₀.₈Ti₀.₂O₁.₆ on InGaAs₂", "family": "amorphous insulators on silicon, germanium and other cubic channels", "design": {"channel": "InGaAs2", "host": "La", "guest": "Ti", "share": 0.2, "nitrogen": 0}, "what": "one periodic stack of amorphous La₀.₈Ti₀.₂O₁.₆ and InGaAs₂(001), with two interfaces", "formula": "Ga24In24La40Ti10As40O92", "method": "A stack is periodic, with two abrupt interfaces on InGaAs₂(001), and has no native oxide, interlayer, hydrogen or fixed charge. Both of the channel's faces end in Ga and In. The insulator has just enough extra anions to take the electrons of the faces' cut bonds. The channel is an unstrained, ordered cell of eight atoms, and not a random alloy. The insulator was melted and quenched between the faces by the learned potential PET-MAD, with every mass set to 25 u, under restraints that keep the channel whole, its back bonds free of anions, the anions apart and the film unpolarised. Then r²SCAN relaxed it for up to about eight steps at one k-point, with the channel's inner planes held, and lined up the two sides by the potentials at their atoms. The insulator's edges are medians over 6 cells of the glass alone, which PET-MAD quenched and r²SCAN relaxed. They are from PBE0 with 1/ε∞ of exact exchange, in one snapshot of PET-MAD's zero-point and 300 K vibrations. The channel's edges are HSE06's at r²SCAN's lattice, with the valence edge raised as spin–orbit coupling raises r²SCAN's. The code is our DFT code, but for the channel's lattice and spin–orbit shift and the glass's ε∞, which are VASP's.", "check_against_measurements": {"summary": "This method failed its check, against internal photoemission from one group on 12 channels and photoemission from seven groups on silicon. Between channels, a change in the insulator's conduction edge over the channel's valence edge was 0.68 eV off (root mean square), where 0.5 was allowed and predicting no change gives 0.70. A change of insulator was 0.69 eV off for electrons, against 0.64, and 0.87 for holes, against 0.92. Without silica, both were about twice as far off as predicting no change. Against internal photoemission, the conduction edges of insulators other than silica lay 0.5 eV too low on silicon, on average, and 0.5 eV too high on germanium. Barriers for holes were 0.7 eV too high on average, and Al₂O₃'s and HfO₂'s on silicon 0.9 to 2.3 eV too high. Nine of the alloy channels weren't compared, SiGe among them. The channel's gap, which the barrier for electrons subtracts, is unchecked, as are the density, the permittivity and the bonds.", "properties": {}}, "caveats": ["The potential feels no long-range field, and it sets where the ions near the interface end up, and so the interface's dipole. Melting eight pairs again in r²SCAN moved their mean barriers by up to 0.7 eV, and the standard errors leave that out.", "A stack has a gap if r²SCAN gives it over 0.3 eV at its one k-point. The others are averaged in, and the mean is unsound if they are the majority.", "By our own rule, a cell is partly crystallised if its cations' strongest Bragg peak is over half a perfect crystal's. Glassy ones have 0.15 to 0.4 of it, and some lie between.", "The hybrid's gaps of these glasses can miss those of real films by about 2 eV either way. Silica's is 9.9 eV against a measured 8.9 (Afanas'ev and Stesmans, 2000)."], "this_stack": {"electron_barrier_ev": 2.675, "hole_barrier_ev": 2.258, "r2scan_gap_at_one_k_point_ev": 1.427}, "mean_of_all_stacks": {"electron_barrier_ev": 2.928, "hole_barrier_ev": 2.005, "percent_with_a_gap": 100.0}, "partly_crystallised": false, "strongest_bragg_peak_of_the_cations": 0.277, "mean_atom_of_the_channel_faces": {"bonds_to_insulator_anions": 2.188, "bonds_to_insulator_cations": 0.062, "bonds_along_the_face": 0.0, "share_with_under_four_bonds": 0.0}, "largest_force_left_ev_angstrom": 0.089, "quench_ps": 13.8, "structure_from_learned_potential": {"lattice_angstrom": [[11.782, 0.0, 0.0], [0.0, 11.782, 0.0], [0.0, 0.0, 34.044]], "sites_fractional": [["Ga", 0.0402, 0.0373, 0.4411], ["In", 0.235, 0.2853, 0.4424], ["Ga", 0.0291, 0.539, 0.4366], ["In", 0.2762, 0.7615, 0.4335], ["Ga", 0.4901, 0.0051, 0.4271], ["In", 0.7881, 0.2635, 0.4315], ["Ga", 0.4975, 0.4906, 0.4291], ["In", 0.7014, 0.7024, 0.4298], ["As", 0.1126, 0.3921, 0.3913], ["As", 0.3758, 0.1474, 0.3931], ["As", 0.1247, 0.8843, 0.3955], ["As", 0.3928, 0.6276, 0.3881], ["As", 0.6231, 0.3653, 0.3889], ["As", 0.9012, 0.1194, 0.391], ["As", 0.6147, 0.8728, 0.3895], ["As", 0.8856, 0.6314, 0.3924], ["Ga", 0.0023, 0.2539, 0.3467], ["In", 0.2533, 0.0067, 0.3484], ["Ga", 0.0052, 0.758, 0.3483], ["In", 0.2534, 0.5041, 0.3459], ["Ga", 0.5012, 0.2493, 0.3461], ["In", 0.7557, 0.0017, 0.3468], ["Ga", 0.5022, 0.7511, 0.3442], ["In", 0.7534, 0.5009, 0.3465], ["As", 0.1151, 0.125, 0.3028], ["As", 0.385, 0.375, 0.3028], ["As", 0.1151, 0.625, 0.3028], ["As", 0.385, 0.875, 0.3028], ["As", 0.6151, 0.125, 0.3028], ["As", 0.885, 0.375, 0.3028], ["As", 0.6151, 0.625, 0.3028], ["As", 0.885, 0.875, 0.3028], ["Ga", 0.0, 0.0, 0.2596], ["In", 0.25, 0.25, 0.2596], ["Ga", 0.0, 0.5, 0.2596], ["In", 0.25, 0.75, 0.2596], ["Ga", 0.5, 0.0, 0.2596], ["In", 0.75, 0.25, 0.2596], ["Ga", 0.5, 0.5, 0.2596], ["In", 0.75, 0.75, 0.2596], ["As", 0.1151, 0.375, 0.2163], ["As", 0.385, 0.125, 0.2163], ["As", 0.1151, 0.875, 0.2163], ["As", 0.385, 0.625, 0.2163], ["As", 0.6151, 0.375, 0.2163], ["As", 0.885, 0.125, 0.2163], ["As", 0.6151, 0.875, 0.2163], ["As", 0.885, 0.625, 0.2163], ["Ga", 0.0, 0.25, 0.173], ["In", 0.25, 0.0, 0.173], ["Ga", 0.0, 0.75, 0.173], ["In", 0.25, 0.5, 0.173], ["Ga", 0.5, 0.25, 0.173], ["In", 0.75, 0.0, 0.173], ["Ga", 0.5, 0.75, 0.173], ["In", 0.75, 0.5, 0.173], ["As", 0.1151, 0.125, 0.1298], ["As", 0.385, 0.375, 0.1298], ["As", 0.1151, 0.625, 0.1298], ["As", 0.385, 0.875, 0.1298], ["As", 0.6151, 0.125, 0.1298], ["As", 0.885, 0.375, 0.1298], ["As", 0.6151, 0.625, 0.1298], ["As", 0.885, 0.875, 0.1298], ["Ga", 0.9986, 0.006, 0.0884], ["In", 0.248, 0.2529, 0.0815], ["Ga", 0.0012, 0.4943, 0.0841], ["In", 0.2464, 0.7544, 0.0889], ["Ga", 0.495, 0.0097, 0.0844], ["In", 0.7483, 0.2517, 0.0854], ["Ga", 0.4951, 0.5027, 0.0885], ["In", 0.7455, 0.7545, 0.088], ["As", 0.1199, 0.3853, 0.0325], ["As", 0.3771, 0.1237, 0.0342], ["As", 0.1167, 0.8842, 0.0475], ["As", 0.3783, 0.6282, 0.0466], ["As", 0.6089, 0.3851, 0.0442], ["As", 0.8966, 0.1336, 0.0429], ["As", 0.6229, 0.8868, 0.042], ["As", 0.8738, 0.6235, 0.0445], ["Ga", 0.0254, 0.2307, 0.9921], ["In", 0.2313, 0.9801, 0.9902], ["Ga", 0.9938, 0.7588, 0.0109], ["In", 0.2324, 0.5566, 0.9936], ["Ga", 0.491, 0.2793, 0.9978], ["In", 0.8024, 0.974, 0.0029], ["Ga", 0.4888, 0.7573, 0.0062], ["In", 0.7091, 0.541, 0.0022], ["Ti", 0.6042, 0.707, 0.7238], ["La", 0.0117, 0.2809, 0.8609], ["O", 0.3896, 0.4356, 0.8668], ["O", 0.3172, 0.6168, 0.9439], ["La", 0.3325, 0.8355, 0.779], ["La", 0.2231, 0.57, 0.5123], ["O", 0.4337, 0.1993, 0.695], ["O", 0.0154, 0.1938, 0.5342], ["O", 0.8034, 0.2126, 0.5911], ["La", 0.1403, 0.0968, 0.6494], ["O", 0.1743, 0.9082, 0.9359], ["O", 0.1192, 0.0215, 0.5833], ["O", 0.8733, 0.3711, 0.5371], ["O", 0.7215, 0.4118, 0.6544], ["O", 0.0776, 0.5905, 0.641], ["O", 0.9616, 0.6168, 0.7178], ["La", 0.5385, 0.0067, 0.959], ["La", 0.2017, 0.8426, 0.5811], ["Ti", 0.9071, 0.7416, 0.7466], ["O", 0.9799, 0.5188, 0.4887], ["O", 0.7384, 0.1029, 0.5298], ["O", 0.9417, 0.8728, 0.7846], ["O", 0.9394, 0.0684, 0.6439], ["La", 0.3779, 0.2551, 0.9035], ["La", 0.2337, 0.0499, 0.8503], ["O", 0.3211, 0.5385, 0.5797], ["La", 0.5533, 0.0747, 0.5795], ["Ti", 0.3113, 0.5693, 0.8541], ["O", 0.7152, 0.33, 0.7697], ["O", 0.7556, 0.0161, 0.9446], ["O", 0.1169, 0.1135, 0.974], ["O", 0.6817, 0.9454, 0.6113], ["O", 0.4043, 0.9056, 0.457], ["La", 0.2321, 0.4541, 0.6394], ["La", 0.7257, 0.9527, 0.4876], ["O", 0.5764, 0.2445, 0.8779], ["O", 0.721, 0.4588, 0.9463], ["O", 0.9468, 0.8672, 0.886], ["O", 0.2128, 0.0152, 0.7841], ["O", 0.4006, 0.9727, 0.7361], ["O", 0.4261, 0.6612, 0.8742], ["La", 0.9726, 0.7751, 0.4972], ["La", 0.5531, 0.0361, 0.8499], ["Ti", 0.7598, 0.2592, 0.5413], ["La", 0.7646, 0.8192, 0.9133], ["O", 0.1872, 0.9253, 0.6772], ["O", 0.1572, 0.1233, 0.4629], ["O", 0.1978, 0.2376, 0.8789], ["O", 0.4165, 0.1641, 0.5329], ["La", 0.5213, 0.251, 0.4868], ["O", 0.3995, 0.3996, 0.4599], ["O", 0.301, 0.7305, 0.6345], ["La", 0.3623, 0.834, 0.9046], ["La", 0.5437, 0.3494, 0.8192], ["O", 0.7762, 0.7369, 0.4851], ["O", 0.9926, 0.3653, 0.7983], ["O", 0.6196, 0.3132, 0.5504], ["La", 0.3991, 0.8951, 0.6762], ["Ti", 0.4067, 0.857, 0.5101], ["O", 0.9125, 0.852, 0.9756], ["O", 0.1188, 0.7196, 0.5394], ["O", 0.2508, 0.2582, 0.6296], ["La", 0.8311, 0.2371, 0.6566], ["O", 0.1679, 0.3504, 0.5006], ["O", 0.6141, 0.5657, 0.4561], ["O", 0.5646, 0.8727, 0.9126], ["O", 0.0955, 0.6705, 0.9823], ["O", 0.1665, 0.6027, 0.8695], ["La", 0.1443, 0.7199, 0.6924], ["La", 0.7713, 0.5163, 0.5023], ["O", 0.2918, 0.9442, 0.5297], ["O", 0.3127, 0.6052, 0.803], ["O", 0.7067, 0.1762, 0.7086], ["O", 0.4487, 0.8804, 0.8353], ["La", 0.5917, 0.4413, 0.605], ["O", 0.6333, 0.5242, 0.8161], ["O", 0.4216, 0.372, 0.9604], ["La", 0.0712, 0.3546, 0.7335], ["O", 0.5952, 0.0796, 0.4585], ["O", 0.9695, 0.3639, 0.6775], ["O", 0.9548, 0.8436, 0.7066], ["O", 0.5864, 0.6571, 0.9783], ["O", 0.7199, 0.5656, 0.5626], ["O", 0.7147, 0.3105, 0.4842], ["O", 0.8991, 0.1252, 0.7637], ["La", 0.07, 0.7462, 0.8219], ["O", 0.2127, 0.4829, 0.7087], ["O", 0.4023, 0.0503, 0.9058], ["Ti", 0.755, 0.1803, 0.76], ["La", 0.3762, 0.5469, 0.7405], ["La", 0.4913, 0.5423, 0.9296], ["La", 0.3434, 0.1515, 0.7544], ["La", 0.8243, 0.4802, 0.8017], ["O", 0.5686, 0.561, 0.7123], ["O", 0.7112, 0.8818, 0.8487], ["O", 0.8586, 0.8652, 0.5469], ["O", 0.8035, 0.7331, 0.6356], ["O", 0.5575, 0.8969, 0.5256], ["O", 0.9462, 0.2978, 0.4601], ["O", 0.5415, 0.6403, 0.6108], ["O", 0.1385, 0.644, 0.454], ["Ti", 0.3963, 0.6636, 0.5986], ["La", 0.9144, 0.0442, 0.5723], ["O", 0.3403, 0.7194, 0.4906], ["O", 0.4484, 0.3581, 0.7588], ["O", 0.5215, 0.73, 0.7676], ["O", 0.8944, 0.6412, 0.9195], ["O", 0.0421, 0.0791, 0.8543], ["Ti", 0.0043, 0.3278, 0.506], ["La", 0.7415, 0.2431, 0.9231], ["O", 0.3331, 0.7305, 0.7166], ["O", 0.3999, 0.8621, 0.9779], ["O", 0.2136, 0.844, 0.8537], ["O", 0.6811, 0.1025, 0.7979], ["La", 0.9936, 0.0374, 0.9233], ["La", 0.577, 0.3493, 0.7047], ["La", 0.6961, 0.7593, 0.5774], ["O", 0.3911, 0.7747, 0.5629], ["O", 0.9477, 0.9624, 0.4766], ["La", 0.8961, 0.5578, 0.6562], ["O", 0.6781, 0.6324, 0.8915], ["O", 0.9086, 0.6528, 0.7949], ["O", 0.5847, 0.8153, 0.6868], ["O", 0.5837, 0.1957, 0.9649], ["La", 0.0809, 0.7316, 0.9192], ["O", 0.1495, 0.1769, 0.7195], ["O", 0.8453, 0.1568, 0.8756], ["La", 0.5883, 0.7205, 0.8335], ["La", 0.7738, 0.8884, 0.6694], ["Ti", 0.7922, 0.5371, 0.9058], ["O", 0.94, 0.2387, 0.9465], ["La", 0.0589, 0.9884, 0.7425], ["O", 0.7565, 0.7417, 0.7334], ["La", 0.8597, 0.0044, 0.8282], ["Ti", 0.4056, 0.2195, 0.6442], ["O", 0.3893, 0.0628, 0.6275], ["O", 0.8421, 0.4284, 0.8711], ["La", 0.2147, 0.1338, 0.5309], ["O", 0.5475, 0.2314, 0.6224], ["O", 0.4049, 0.1561, 0.8219], ["O", 0.1356, 0.7805, 0.7606], ["O", 0.4284, 0.4009, 0.6532]]}, "structure_after_r2scan": {"lattice_angstrom": [[11.782, 0.0, 0.0], [0.0, 11.782, 0.0], [0.0, 0.0, 34.044]], "sites_fractional": [["Ga", 0.0331, 0.0205, 0.4389], ["In", 0.2302, 0.2739, 0.4416], ["Ga", 0.0182, 0.5404, 0.4335], ["In", 0.2748, 0.7486, 0.4344], ["Ga", 0.4834, 0.991, 0.428], ["In", 0.7855, 0.2503, 0.4292], ["Ga", 0.4926, 0.4781, 0.4286], ["In", 0.6958, 0.6929, 0.4309], ["As", 0.1064, 0.3856, 0.3917], ["As", 0.3734, 0.1394, 0.3932], ["As", 0.1258, 0.8735, 0.3943], ["As", 0.3905, 0.6187, 0.3877], ["As", 0.623, 0.3589, 0.3881], ["As", 0.9003, 0.1102, 0.3884], ["As", 0.6093, 0.8633, 0.3894], ["As", 0.8798, 0.6351, 0.3894], ["Ga", 0.9999, 0.251, 0.3468], ["In", 0.2503, 0.0021, 0.3485], ["Ga", 0.0037, 0.7575, 0.3476], ["In", 0.2476, 0.4978, 0.3466], ["Ga", 0.4979, 0.245, 0.3464], ["In", 0.7492, 0.9946, 0.3473], ["Ga", 0.4976, 0.7456, 0.3443], ["In", 0.7508, 0.4984, 0.3465], ["As", 0.1151, 0.125, 0.3028], ["As", 0.385, 0.375, 0.3028], ["As", 0.1151, 0.625, 0.3028], ["As", 0.385, 0.875, 0.3028], ["As", 0.6151, 0.125, 0.3028], ["As", 0.885, 0.375, 0.3028], ["As", 0.6151, 0.625, 0.3028], ["As", 0.885, 0.875, 0.3028], ["Ga", 0.0, 0.0, 0.2596], ["In", 0.25, 0.25, 0.2596], ["Ga", 0.0, 0.5, 0.2596], ["In", 0.25, 0.75, 0.2596], ["Ga", 0.5, 0.0, 0.2596], ["In", 0.75, 0.25, 0.2596], ["Ga", 0.5, 0.5, 0.2596], ["In", 0.75, 0.75, 0.2596], ["As", 0.1151, 0.375, 0.2163], ["As", 0.385, 0.125, 0.2163], ["As", 0.1151, 0.875, 0.2163], ["As", 0.385, 0.625, 0.2163], ["As", 0.6151, 0.375, 0.2163], ["As", 0.885, 0.125, 0.2163], ["As", 0.6151, 0.875, 0.2163], ["As", 0.885, 0.625, 0.2163], ["Ga", 0.0, 0.25, 0.173], ["In", 0.25, 0.0, 0.173], ["Ga", 0.0, 0.75, 0.173], ["In", 0.25, 0.5, 0.173], ["Ga", 0.5, 0.25, 0.173], ["In", 0.75, 0.0, 0.173], ["Ga", 0.5, 0.75, 0.173], ["In", 0.75, 0.5, 0.173], ["As", 0.1151, 0.125, 0.1298], ["As", 0.385, 0.375, 0.1298], ["As", 0.1151, 0.625, 0.1298], ["As", 0.385, 0.875, 0.1298], ["As", 0.6151, 0.125, 0.1298], ["As", 0.885, 0.375, 0.1298], ["As", 0.6151, 0.625, 0.1298], ["As", 0.885, 0.875, 0.1298], ["Ga", 0.9992, 0.0051, 0.088], ["In", 0.2457, 0.2545, 0.0814], ["Ga", 0.0011, 0.4937, 0.0837], ["In", 0.2478, 0.7529, 0.0886], ["Ga", 0.494, 0.0094, 0.0844], ["In", 0.7491, 0.2505, 0.0854], ["Ga", 0.4962, 0.5011, 0.0885], ["In", 0.7487, 0.7505, 0.0879], ["As", 0.1185, 0.386, 0.0321], ["As", 0.3727, 0.1209, 0.0355], ["As", 0.1157, 0.8811, 0.0475], ["As", 0.3769, 0.6228, 0.0468], ["As", 0.6066, 0.3809, 0.0445], ["As", 0.8962, 0.1323, 0.0428], ["As", 0.6186, 0.8807, 0.0437], ["As", 0.8741, 0.6197, 0.0435], ["Ga", 0.025, 0.2285, 0.9916], ["In", 0.2287, 0.9749, 0.9896], ["Ga", 0.9944, 0.7559, 0.0099], ["In", 0.2314, 0.5588, 0.9924], ["Ga", 0.4829, 0.2778, 0.9987], ["In", 0.7956, 0.9702, 0.0055], ["Ga", 0.4862, 0.7518, 0.0066], ["In", 0.7063, 0.536, 0.0025], ["Ti", 0.5995, 0.6913, 0.7245], ["La", 0.008, 0.261, 0.8614], ["O", 0.3844, 0.4193, 0.867], ["O", 0.3224, 0.6201, 0.9444], ["La", 0.3333, 0.8271, 0.7768], ["La", 0.2206, 0.5514, 0.5118], ["O", 0.4409, 0.1865, 0.6945], ["O", 0.002, 0.1592, 0.5278], ["O", 0.8108, 0.2108, 0.5908], ["La", 0.1437, 0.0751, 0.6484], ["O", 0.1669, 0.9053, 0.9358], ["O", 0.1131, 0.0058, 0.5823], ["O", 0.8803, 0.3537, 0.5325], ["O", 0.7185, 0.3938, 0.6574], ["O", 0.0727, 0.5656, 0.6409], ["O", 0.9598, 0.6095, 0.7172], ["La", 0.5307, 0.0034, 0.9611], ["La", 0.1923, 0.8211, 0.5842], ["Ti", 0.9018, 0.7277, 0.7484], ["O", 0.946, 0.5458, 0.4821], ["O", 0.7248, 0.0903, 0.5334], ["O", 0.9428, 0.8468, 0.7883], ["O", 0.9364, 0.0516, 0.6448], ["La", 0.3714, 0.2435, 0.9061], ["La", 0.2274, 0.0279, 0.8535], ["O", 0.3276, 0.5147, 0.5739], ["La", 0.5411, 0.0471, 0.5794], ["Ti", 0.3051, 0.552, 0.8554], ["O", 0.7067, 0.3035, 0.7725], ["O", 0.7415, 0.0101, 0.9482], ["O", 0.119, 0.113, 0.975], ["O", 0.6868, 0.934, 0.6116], ["O", 0.3965, 0.8888, 0.4568], ["La", 0.2358, 0.443, 0.6386], ["La", 0.7238, 0.9402, 0.4889], ["O", 0.5708, 0.2297, 0.879], ["O", 0.7159, 0.4478, 0.9475], ["O", 0.9278, 0.8636, 0.892], ["O", 0.2134, 0.0014, 0.7865], ["O", 0.3854, 0.9589, 0.7304], ["O", 0.4215, 0.6449, 0.8736], ["La", 0.9655, 0.7522, 0.4977], ["La", 0.5471, 0.0215, 0.8515], ["Ti", 0.7597, 0.2457, 0.541], ["La", 0.7502, 0.806, 0.9181], ["O", 0.1896, 0.8856, 0.6587], ["O", 0.1483, 0.1116, 0.4606], ["O", 0.1953, 0.2201, 0.8788], ["O", 0.4095, 0.1459, 0.5312], ["La", 0.5189, 0.2375, 0.4876], ["O", 0.3944, 0.385, 0.4585], ["O", 0.2982, 0.6782, 0.634], ["La", 0.3582, 0.8159, 0.9075], ["La", 0.5343, 0.3321, 0.8203], ["O", 0.7596, 0.732, 0.4864], ["O", 0.9918, 0.349, 0.7985], ["O", 0.6277, 0.3222, 0.5469], ["La", 0.3972, 0.8704, 0.6724], ["Ti", 0.4003, 0.8384, 0.511], ["O", 0.9071, 0.8521, 0.9778], ["O", 0.1133, 0.6965, 0.5404], ["O", 0.2495, 0.2429, 0.6311], ["La", 0.8278, 0.2179, 0.6582], ["O", 0.1563, 0.3395, 0.4993], ["O", 0.6081, 0.5541, 0.4555], ["O", 0.5538, 0.863, 0.9159], ["O", 0.0958, 0.6716, 0.98], ["O", 0.1622, 0.5775, 0.8726], ["La", 0.1402, 0.7004, 0.6907], ["La", 0.7602, 0.4985, 0.5032], ["O", 0.2779, 0.921, 0.528], ["O", 0.2895, 0.5929, 0.804], ["O", 0.7096, 0.1505, 0.7107], ["O", 0.4362, 0.8682, 0.837], ["La", 0.5943, 0.4241, 0.6059], ["O", 0.6292, 0.5077, 0.8167], ["O", 0.4095, 0.3704, 0.9624], ["La", 0.0727, 0.3365, 0.734], ["O", 0.5883, 0.0653, 0.4589], ["O", 0.9598, 0.3454, 0.6818], ["O", 0.9467, 0.8373, 0.7097], ["O", 0.5864, 0.6543, 0.9783], ["O", 0.7318, 0.5532, 0.5652], ["O", 0.7157, 0.2841, 0.4827], ["O", 0.8967, 0.1032, 0.769], ["La", 0.0877, 0.6996, 0.8161], ["O", 0.2121, 0.4707, 0.7085], ["O", 0.3925, 0.0407, 0.9081], ["Ti", 0.7513, 0.1536, 0.7626], ["La", 0.3715, 0.5346, 0.742], ["La", 0.4913, 0.5327, 0.9302], ["La", 0.3403, 0.1369, 0.7539], ["La", 0.8187, 0.459, 0.8026], ["O", 0.5626, 0.5451, 0.7136], ["O", 0.7024, 0.8599, 0.8523], ["O", 0.8559, 0.8522, 0.5469], ["O", 0.8063, 0.7191, 0.6372], ["O", 0.5475, 0.8836, 0.5263], ["O", 0.9436, 0.2957, 0.455], ["O", 0.5414, 0.6228, 0.6086], ["O", 0.1374, 0.6316, 0.4528], ["Ti", 0.396, 0.6402, 0.5954], ["La", 0.9041, 0.0267, 0.575], ["O", 0.3434, 0.6989, 0.4911], ["O", 0.4391, 0.3449, 0.7594], ["O", 0.515, 0.715, 0.7681], ["O", 0.8863, 0.631, 0.9218], ["O", 0.0373, 0.061, 0.8572], ["Ti", 0.0002, 0.2945, 0.503], ["La", 0.7352, 0.233, 0.9232], ["O", 0.3328, 0.7165, 0.7148], ["O", 0.3923, 0.8571, 0.9802], ["O", 0.1921, 0.8164, 0.858], ["O", 0.6769, 0.0684, 0.7979], ["La", 0.9847, 0.0289, 0.9272], ["La", 0.5771, 0.3331, 0.708], ["La", 0.7013, 0.7429, 0.5791], ["O", 0.3838, 0.7661, 0.5655], ["O", 0.936, 0.9404, 0.4709], ["La", 0.8897, 0.5393, 0.6571], ["O", 0.6706, 0.6175, 0.8929], ["O", 0.9104, 0.6279, 0.7944], ["O", 0.5835, 0.7994, 0.687], ["O", 0.5693, 0.1952, 0.9639], ["La", 0.0696, 0.7312, 0.9157], ["O", 0.1474, 0.1536, 0.7196], ["O", 0.8379, 0.1397, 0.8774], ["La", 0.5839, 0.7037, 0.834], ["La", 0.7737, 0.8769, 0.6712], ["Ti", 0.7879, 0.5249, 0.9069], ["O", 0.9382, 0.2334, 0.9464], ["La", 0.0509, 0.9746, 0.7485], ["O", 0.7501, 0.723, 0.7364], ["La", 0.8571, 0.9761, 0.8328], ["Ti", 0.4075, 0.2086, 0.6438], ["O", 0.3865, 0.0464, 0.6279], ["O", 0.8373, 0.4152, 0.8724], ["La", 0.211, 0.1054, 0.529], ["O", 0.5431, 0.214, 0.6168], ["O", 0.4074, 0.1402, 0.8205], ["O", 0.1403, 0.7724, 0.7575], ["O", 0.4314, 0.3817, 0.6517]]}, "definitions": "The barrier for holes is the channel's valence edge less the insulator's, and that for electrons is the insulator's conduction edge less the channel's. By our own rule, the glass's valence edge passes over one filled level for every 20 anions, which in oxides usually puts it 0.2 to 0.7 eV under the highest, and with nitrogen can put it further. Its conduction edge passes over up to as many empty levels that are spread over fewer than ten atoms.", "run_times": ["r²SCAN and HSE06 on the channel's crystal in our DFT code (8 atoms): 279 s on 16 vCPUs (AMD EPYC).", "melt, quench and vibrations of the glass with PET-MAD, 6 runs (91 atoms): 893 to 1,368 s each on 4 vCPUs (AMD EPYC, Intel Xeon).", "r²SCAN relaxation of the glass in our DFT code, 6 runs (91 atoms): 183 to 804 s each on 16 vCPUs (AMD EPYC, Intel Xeon).", "levels of the glass in our DFT code, once with HSE06 and twice with dielectric-dependent PBE0, 6 runs (91 atoms): 216 to 385 s each on 16 vCPUs (AMD EPYC).", "melt and quench of the insulator on the channel with PET-MAD, 10 runs (230 atoms): 538 to 1,530 s each on 16 vCPUs (AMD EPYC, Intel Xeon).", "r²SCAN relaxation of the stack in our DFT code, 10 runs (230 atoms): 314 to 923 s each on 16 vCPUs (AMD EPYC)."]}